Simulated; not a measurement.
{"material": "amorphous SiO₂/largely crystalline HfO₂ with an oxide layer of 50% Mg and 50% Ti", "family": "dipole layers between amorphous silica and largely crystalline hafnia", "design": {"dopant": "Mg", "codopant": "Ti", "share": 50}, "added_cations_1e14_per_cm2": {"Mg": 3.63, "Ti": 3.63}, "method": "Learned potentials made this structure. NEP89 quenched the two films, and PET-MAD relaxed them, and then, with every mass set to 25 u, melted the middle of the stack at 5000 K, held it at 3200 K for 4.5 ps, cooled it to 1400 K in 9 ps and then to 100 K, and relaxed it. r²SCAN in our DFT code at 500 eV (PAW, Γ point, dipole correction) then relaxed it for up to 12 steps, towards 0.12 eV/Å. Atoms tagged 0 stayed where the potentials put them, and those tagged 2 moved as one body. The undoped stacks' and crystalline oxides' values were calculated beforehand in our DFT code, with the same PAW files. A threshold shift is the vacuum step of a blank, which is the same stack with a layer of HfO₂, less this stack's.", "check_against_measurements": {"summary": "This method missed its check against measured shifts twice. At first, against the stack with no layer, only three of La, Al, Y, Mg and Sc had the right sign, where four were asked. The blank was brought in after that, and Ti, Ta, Sr and three lanthanides were tried, the last with Y standing in for them in the melt. Differences between layers were then 0.32 V off (root mean square), where 0.25 was allowed and predicting no change gives 0.44. Against the blank, ten of the 11 shifts were too negative, and two of the three measured as positive weren't reproduced. The most negative shift was about twice the largest reported for it, and for the four new elements with negative measured shifts, differences were no better than predicting none. So the check supports a large change's direction, and not its size. Most measured doses are unknown, and two values are inferred from abstracts. The other elements, and the gap, thickness and energy, are unchecked.", "properties": {"threshold shift": {"bar": "missed, with differences between layers 0.32 V off, where 0.25 was allowed and predicting no change gives 0.44, and two of three measured positive shifts not reproduced", "least_change_taken_as_resolved": "0.75 V"}}}, "limits": "There is no silicon channel, gate metal or fixed charge, and the layer was put at the interface by hand. The potentials have no explicit long-range electrostatics. PET-MAD's energies favour large dipoles more than r²SCAN's do, so it probably exaggerates differences between layers. The slab's free faces can set its gap. The melt's height is fixed by an assumed volume for each oxide, which the added thickness mostly repeats.", "zero_of_the_shifts": "The blank only adds HfO₂ to HfO₂, which should shift nothing, yet its vacuum step lies 0.26 ± 0.05 V from that of the stack with no layer, for an unknown cause. So the zero of these shifts is unsure by about that much, and those from the blank were mostly more negative than the measured ones. This layer's mean shift is negative from the blank and positive from the stack with no layer, so the calculation doesn't show which way it moves a threshold.", "cells": 128, "threshold_shift_V": {"mean": -0.203, "standard_error": 0.084}, "added_thickness_angstrom": {"mean": 1.973, "standard_error": 0.021}, "slab_gap_r2SCAN_plus_HSE06_opening_eV": {"mean": 4.166, "standard_error": 0.073}, "energy_per_cation_from_crystalline_oxide_eV": {"mean": 0.163, "standard_error": 0.032}, "single_cells_shifts_V": [0.93, -0.41, -1.43, -1.35, -0.61, 1.37, -0.62, -0.94, -0.43, -0.72, -2.76, -2.77, -0.82, -1.71, 0.87, 0.41, -0.86, 0.72, -0.02, 0.41, -0.5, 0.09, -0.69, -0.45, -0.08, 1.23, -0.69, -0.38, -0.46, 0.33, 1.77, -1.62, -1.49, -0.78, 0.57, -0.43, -0.39, 0.35, 0.47, -0.04, -0.36, 0.49, -0.66, -0.97, -1.38, 0.97, -0.49, 1.35, 1.21, 1.96, 0.38, -0.86, 0.89, 1.11, 0.72, -0.62, 0.32, 0.14, 0.88, -1.41, -0.12, 0.61, 0.29, -2.55, 0.62, -1.11, 0.55, 0.08, -0.15, 0.33, -1.51, 0.2, 1.28, -0.12, -0.93, -0.46, -1.3, 0.33, -0.0, -1.01, -0.46, 0.93, 0.73, -0.19, -1.95, -1.35, -0.2, 1.17, -0.22, -0.45, -0.51, -1.23, 1.23, -0.23, 0.66, 0.2, -0.33, 1.07, 0.44, -0.15, -0.96, -0.55, -0.61, -1.01, 0.91, 0.52, -0.71, 0.19, 0.25, -1.47, -0.51, -0.61, -0.68, -0.81, 1.37, -0.2, -0.3, -0.95, 0.94, -0.18, 0.9, -0.46, 1.52, -3.08, -0.62, -0.94, -0.74, -1.09], "report": "Means over 128 cells, each ± its standard error. Learned potentials melted, quenched and relaxed them, and r²SCAN relaxed their middles further.\nThreshold shift from the blank: −0.20 ± 0.08 V. Single cells scatter by 0.95 V, with quartiles of −0.75, −0.26 and +0.47 V.\nThat is a dipole of −0.07 ± 0.03 D for each added cation, counted positive where the hafnia's side is positive.\nFrom the stack with no layer, the shift would be +0.06 ± 0.08 V. The check against measurements didn't settle which zero is better. Of its oxygens, 47% also bind Si and 57% Hf. Its depths have a standard deviation of 2.1 Å.\nTi: effective coordination number 4.3, with Ti–O bonds of 1.87 Å. Of its oxygens, 35% also bind Si and 58% Hf. Its depths have a standard deviation of 1.9 Å.\nAgainst the stack with no layer, Si–O–Si bridges change by −2.7 ± 0.2 a cell, and oxygens on just one Si by +5.5 ± 0.4. Against the blank, whose HfO₂ itself opens about two bridges, they change by −0.7 ± 0.2 and +1.4 ± 0.4.\nCells with an O–O bond: 1.\nThickness added to the stack with no layer: +1.97 ± 0.02 Å. The melt was held 1.94 Å taller, by an assumed 26.8 Å³ for each added cation with its oxygen, so this thickness mostly repeats an input.\nGap of the whole slab: 4.17 ± 0.07 eV, against 5.09 in the blank. It is r²SCAN's mean of 2.93 eV, plus the 1.24 eV that HSE06 adds in 4 of the cells.\nIn r²SCAN the highest filled state lies 94% on O, with 29% in the two unmelted outer layers. In r²SCAN the lowest empty state lies 74% on Ti, 21% on O, with 2% in the two unmelted outer layers. A state's shares are as our DFT code divides it among the atoms, and another division would give other shares.\nEnergy to take in a cation from MgO (space group 225, relaxed in r²SCAN in VASP) and TiO₂ (space group 136, relaxed in r²SCAN in VASP): +0.16 ± 0.03 eV. It includes what the fast quench leaves in the glass.\nr²SCAN's root mean square force on the melted atoms was 0.18 eV/Å before it relaxed them. The largest force left in a cell has a median of 0.10 eV/Å, and is at most 0.95.", "run_times": ["melt and quench of 2 cells with the learned potential PET-MAD, 64 runs (164 atoms): 3,174 to 5,339 s each on 4 vCPUs (AMD EPYC, Intel Xeon).", "r²SCAN relaxation in our DFT code, 128 runs (164 atoms): 105 to 850 s each on 16 vCPUs (AMD EPYC, Intel Xeon).", "HSE06 single point in our DFT code, 4 runs (164 atoms): 424 to 1,184 s each on 16 vCPUs (AMD EPYC, Intel Xeon)."]}